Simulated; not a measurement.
{"formula": "La3CuSiS7", "space_group": "P6_3", "property": "point defect", "of": {"defect": "P on Si's site"}, "method": {"name": "HSE06 supercell at one k-point, with the atoms held where r²SCAN left them after a search in PBEsol, and corrected for its size", "program": "VASP 6.6.1, with our DFT code for the band gap and the permittivities, and pydefect 0.10.1 for the correction", "known_error": "Twenty donors' levels were 0.13 eV from measured ones on average, but the eight deeper than 0.1 eV were 0.3 off and the worst 1.2."}, "notes": ["Charges from +1 to −1 were calculated, in a supercell of 48 atoms whose images lie 10.4 Å apart. There, at one mean-value k-point, away from Γ, VASP relaxed twelve defect structures with PBEsol, and then, with r²SCAN, the best at each charge that the defect held. A relaxation stops, often at its first step in the second functional, once it is predicted to gain under 4 meV more in the first or 8 meV in the second, and that gain is counted. One that runs out of steps may have up to 50 meV left. The size correction (after Kumagai and Oba) uses a static permittivity of 14.1 to 15.8 by axis.", "Only the nearest neighbours are listed, so longer bonds may be left out.", "The remaining notes are on the crystal's structure and ground state.", "r²SCAN puts Cu's and Ag's filled d levels too high, so such a compound's gap is typically 0.6 to 1.1 eV too narrow, and can close."], "caution": "Some of these results are doubtful; see the notes after them.", "values": {"host_band_gap_eV": 2.67, "stable_charges": [1, -1], "transition_levels": [{"charges": "+1/-1", "above_valence_band_eV": 2.14, "below_conduction_band_eV": 0.54}]}, "structure": {"cell": {"a": 10.358, "c": 5.851}, "sites": [["La", "6c", 0.1233, 0.3568, 0], ["Cu", "2a", 0, 0, 0.0223], ["Si", "2b", "1/3", "2/3", 0.4138], ["S", "2b", "1/3", "2/3", 0.7732], ["S", "6c", 0.0843, 0.2466, 0.5135], ["S", "6c", 0.1161, 0.5899, 0.2752]], "relaxed_in": "r²SCAN", "starting_structure": "a calculated one from the Materials Project"}, "ground_state": {"method": "r²SCAN", "program": "our DFT code", "energy_above_hull_meV_per_atom": 0, "magnetic_order": "none"}, "notes_on_the_results": {"notes": ["VASP then ran HSE06 on four of the defect's structures and on the perfect cell, with the atoms held. Those are the states that were stable in r²SCAN or might become so, and the hybrid hasn't tested any other charge. The valence-band top is the perfect cell's highest level, moved by r²SCAN's step from its k-point to the true top, and the gap of 2.7 eV is HSE06's by our DFT code.", "As the Fermi level rises through the gap, the defect's charge goes from +1 to −1. (+1/−1) lies 2.14 eV above the valence-band top and 0.54 eV below the conduction-band bottom. It takes more than one electron at once (negative U), and there the charge 0 lies 0.45 eV higher.", "Counting from the valence-band top, the study from r²SCAN's energies, in the same gap, has (+1/−1) at 2.06 eV.", "At a charge of +1, it has 4 S at 2.03 to 2.06 Å, where Si had 4 S at 2.10 to 2.14 Å. At a charge of −1, it has 3 S at 2.07 to 2.13 Å, where Si had 4 S at 2.10 to 2.14 Å (of which 1 S is now 3.72 Å away), and lies 1.2 Å off the site, and one S atom has moved 0.8 Å off its site.", "Much of the conduction-band bottom lies on La, whose 4f levels r²SCAN misplaces, so the defect's levels are less sure than usual.", "HSE06 often makes so wide a gap too narrow, by a few tenths of an eV or, in the widest, by over 2 eV, so levels may lie further from one edge or both than is given, and one just inside the true gap may be missed."]}, "run_times": {"this_property": ["Our DFT code, r²SCAN single point (24 atoms, 36 k-points): 25 s on 4 vCPUs (AMD EPYC).", "Our DFT code, HSE06 single point with band energies (24 atoms, 36 k-points, bands at 2 k-points): 3.6 min on 32 vCPUs (AMD EPYC).", "Our DFT code, r²SCAN single point with band energies (24 atoms, 45 k-points, bands at 4 k-points): 33 s on 4 vCPUs (AMD EPYC).", "Our DFT code, r²SCAN DFPT Γ-point phonons, permittivity and Born charges with their ground state (24 atoms, 45 k-points, further k-points of its own for the field's response): 2.7 min on 16 vCPUs (AMD EPYC).", "pydefect, finite-size charge corrections, 17 runs: 2 to 6 s each on 4 vCPUs, summing to 40 s.", "Its runs, timed or not, include those on the perfect crystal, and the semilocal search for the defect's structures."]}}